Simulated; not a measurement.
{"formula": "WMo2O6", "space_group": "P4_2/mnm", "property": "Bader charges", "method": {"name": "r²SCAN+U (U = 3 eV on W and 2.7 eV on Mo), with Bader's analysis of the density", "program": "our DFT code", "known_error": "In our tests on over 100 crystals, our DFT code's and VASP's mean charges of an element differed by 0.01 e in the median, and by about 0.3 e at most, in perchlorates, where our DFT code's match a calculation with all the electrons."}, "notes": ["A Bader charge is not an oxidation state: in a salt it's usually smaller, and in an alloy it also counts how the atoms share the space.", "Our own script averages the atoms' charges, and gives any maximum of the density on a bond between two like atoms of a non-metal or metalloid to those atoms.", "The values leave out spin–orbit coupling.", "The remaining notes are on the crystal's structure and ground state.", "The gap in r²SCAN+U may be too narrow, but a U on Mo or W can also open a gap in a crystal that is really a metal.", "r²SCAN+U can choose the wrong magnetic order, or give one to a crystal that really has none."], "caution": "The crystal's structure or ground state is in some doubt; see the notes after the results.", "structure": {"cell": {"a": 4.776, "c": 9.368}, "sites": [["W", "2a", 0, 0, 0], ["Mo", "4e", 0, 0, 0.3359], ["O", "4f", 0.2873, 0.2873, 0], ["O", "8j", 0.3106, 0.3106, 0.3477]], "relaxed_in": "r²SCAN+U (U = 3 eV on W and 2.7 eV on Mo)", "starting_structure": "a calculated one from the Alexandria database"}, "values": {"mean_charges_e": {"W": 3.21, "Mo": 2.05, "O": -1.22}, "mean_basin_volumes_Å3": {"W": 8.6, "Mo": 12.3, "O": 12.3}}, "ground_state": {"method": "r²SCAN+U", "program": "our DFT code", "energy_above_hull_meV_per_atom": 0, "magnetic_order": "antiferromagnetic"}, "notes_on_the_results": {"notes": ["The remaining notes are on the crystal's structure and ground state.", "A U works against bonds between atoms of Mo or W, and favours moments in their place: in our tests with r²SCAN, it removed the pairs of MoO₂'s measured structure, and took the real La₂Mo₂O₇ from 9 to 67 meV per atom above the hull. Here such atoms have moments and lie near enough to bond, so those moments, the structure and any gap may be false, and the crystal may seem more stable than it is."]}, "run_times": {"this_property": ["Our DFT code, r²SCAN+U single point with Bader charges (18 atoms, 192 k-points, spin-polarised): 36 s on 4 vCPUs (AMD EPYC)."]}}